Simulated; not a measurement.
{"formula": "WAl5", "space_group": "R-3c", "property": "Bader charges", "method": {"name": "r²SCAN, with Bader's analysis of an all-electron density by linearised augmented plane waves (LAPW), on the structure that was relaxed by PAW", "program": "The DFT code, after a first analysis in the DFT code", "known_error": "LAPW is used since a transition metal here has several Al neighbours, and the boundary between them is sensitive to the density near Al. We give no figure for LAPW's own error, and these values are for one functional, one volume and one k-mesh, and for its default basis. The DFT code warns that the density near some atoms is so flat that even a small error or strain could create a maximum there, and change an atom's charge by over 1 e."}, "notes": ["Sites are numbered by element in the order of the structure's list, and are given only where an element's atoms differ by 0.05 e or more.", "A Bader charge is not an oxidation state: in a salt it's usually smaller, and in an alloy it also counts how the atoms share the space.", "Our own script averages the atoms' charges, and gives any maximum of the density on a bond between two like atoms of a non-metal or metalloid to those atoms.", "Electrons between the atoms, as in an electride, count as an atom's unless the density has a maximum there.", "The values leave out spin–orbit coupling."], "values": {"mean_charges_e": {"W": -4.29, "Al": 0.86}, "charges_of_unlike_sites_e": {"Al1": 1.18, "Al2": 0.65}, "mean_basin_volumes_Å3": {"W": 35.7, "Al": 11.0}}, "structure": {"cell": {"a": 4.895, "c": 26.243}, "sites": [["W", "6b", 0, 0, 0], ["Al", "12c", 0, 0, 0.1688], ["Al", "18e", 0.3427, 0, 0.25]], "relaxed_in": "r²SCAN", "starting_structure": "a calculated one from the Alexandria database"}, "ground_state": {"method": "r²SCAN", "program": "dft", "energy_above_hull_meV_per_atom": 13, "magnetic_order": "none"}, "notes_on_the_results": {"notes": ["No other run in this record confirms LAPW's figures.", "The remaining notes are on the crystal's structure and ground state.", "The crystal lies 13 meV per atom above another structure of this formula, one from the Materials Project in space group P6_322."]}, "run_times": {"this_property": ["r²SCAN single point with Bader charges (12 atoms, 500 k-points): 7.6 min on 4 vCPUs (Intel Xeon).", "r²SCAN all-electron LAPW single point with Bader charges (12 atoms, 500 k-points): 38 s on 16 vCPUs (Intel Xeon).", "Together these used 40 vCPU-minutes."]}}